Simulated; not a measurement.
{"formula": "Ca3Co2Si4O14", "space_group": "C2/c", "property": "effective masses", "method": {"name": "r²SCAN+U without spin–orbit coupling or phonons, as the bare bands' conductivity masses, averaged over each edge's carriers at 300 K", "program": "The DFT code and BoltzTraP2 26.3.1"}, "notes": ["A carrier's mass is the harmonic mean over directions.", "The distance to the next band is the least at one k-point, among the states within 0.1 eV of the edge.", "A density-of-states mass is that of one band with both spins which would hold as many carriers.", "The moments are held in their order, which a real crystal may have lost at 300 K. Another order, even of nearly the same energy, can halve or double a heavy mass.", "Values are capped at 50 mₑ. A heavier mass is only rough, and the interpolation's noise can make it far too light.", "These masses can depend strongly on the U, and with the same U two codes differed by a quarter in one of our tests. Real carriers in such a crystal may hop as small polarons, which are left out.", "Coordinates of k are in the reciprocal axes of the conventional cell.", "The remaining notes are on the crystal's structure and ground state.", "In our tests on oxides, the gap in r²SCAN with a U missed measured ones by 0.5 eV on average, and was about as often too wide as too narrow.", "r²SCAN+U can choose the wrong magnetic order, or give one to a crystal that really has none."], "caution": "Some of these results are doubtful; see the notes after them.", "values": {"electron_mass_mₑ": 4.7, "electron_masses_by_direction_mₑ": {"along c": 1.6, "normal to the bc plane": "over 50", "along b": "over 50"}, "electron_density_of_states_mass_mₑ": 6.8, "effective_density_of_conduction_states_at_300_K_per_cm3": 4.4e+20, "conduction_bottom_at": "Γ", "distance_to_the_next_conduction_band_of_its_spin_eV": 0.18, "distance_to_the_conduction_bottom_of_the_other_spin_eV": 0.14, "hole_mass_mₑ": 6.5, "hole_masses_by_direction_mₑ": {"at 6° from c": 2.6, "along b": 26, "at 6° from the normal to the bc plane": 34}, "hole_density_of_states_mass_mₑ": 6.2, "effective_density_of_valence_states_at_300_K_per_cm3": 3.8e+20, "valence_top_at": "near k = (0, 0.58, 0)", "distance_to_the_next_valence_band_of_its_spin_eV": 0.02, "distance_to_the_valence_top_of_the_other_spin_eV": 0.32}, "structure": {"cell": {"a": 16.82, "b": 7.617, "c": 9.99, "beta": 122.81}, "sites": [["Ca", "4e", 0, 0.3447, 0.25], ["Ca", "8f", 0.1973, 0.031, 0.4598], ["Co", "4a", 0, 0, 0], ["Co", "4e", 0, 0.7899, 0.25], ["Si", "8f", 0.1259, 0.3348, 0.6462], ["Si", "8f", 0.1761, 0.292, 0.1561], ["O", "8f", 0.0518, 0.3988, 0.6903], ["O", "8f", 0.0644, 0.0367, 0.7175], ["O", "8f", 0.086, 0.2032, 0.4968], ["O", "8f", 0.1029, 0.164, 0.0155], ["O", "8f", 0.1654, 0.4962, 0.0926], ["O", "8f", 0.1805, 0.2903, 0.32], ["O", "8f", 0.2203, 0.2651, 0.8157]], "relaxed_in": "r²SCAN+U (U = 2.3 eV on Co)", "starting_structure": "a calculated one from the Materials Project"}, "ground_state": {"method": "r²SCAN+U", "program": "dft", "energy_above_hull_meV_per_atom": 41, "magnetic_order": "ferromagnetic", "kind_of_order_is_decided_in_this_method": false}, "notes_on_the_results": {"notes": ["Electrons, whose edge lies at Γ: 1.57 mₑ along c, 1100 normal to the bc plane and 1100 along b, with a harmonic mean of 4.69. Their density-of-states mass, that of one band with both spins which would hold as many carriers as all their valleys do, is 6.76 mₑ. At the edge's own wavevector, the next band of its spin lies 0.35 eV higher. Among the states within 0.1 eV of the edge, that vertical distance falls to about 0.18 eV. The other spin's edge lies about 0.14 eV higher.", "HSE06 puts the conduction bottom at zone-boundary point k = (1, 0, 0), so the electrons' masses may differ from these.", "HSE06 puts the valence top at zone-boundary point k = (0.5, 0.5, 0), so the holes' masses may differ from these.", "The gap of these bands, 1.44 eV, is well under HSE06's, 2.86, but HSE06 can overstate the gaps of such compounds, so either may be the nearer.", "The remaining notes are on the crystal's structure and ground state.", "The magnetic order is undecided, since the lowest states are too close to rank with confidence."], "on_the_method": {"known_error": "We have no test on magnets or on bands as narrow as its electrons' and holes', whose masses depend strongly on the functional and the U, and whose real carriers often hop as small polarons."}}, "run_times": {"this_property": ["r²SCAN+U single point with band energies, 10 runs (46 atoms, 72 k-points, spin-polarised): from 30 s (bands at 1 k-point) to 2.8 min (bands at 127 k-points) on 16 vCPUs (AMD EPYC), summing to 22 min.", "BoltzTraP2, band interpolation and Boltzmann transport (46 atoms, 11 bands, 523 irreducible k-points): 7 s on 4 vCPUs (Intel Xeon).", "Together these used 5.9 vCPU-hours."]}}